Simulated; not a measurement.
{"formula": "Cu2HgGeSeS3", "space_group": "Cm", "property": "point defect", "of": {"defect": "Se vacancy"}, "method": {"name": "r²SCAN supercell at one k-point, searched from several starting structures in PBEsol, corrected for its size, and set against HSE06's band edges", "program": "VASP 6.6.1, with our DFT code for the band edges and the permittivity, and pydefect 0.10.1 for the correction", "known_error": "Seven anion vacancies' levels were 0.6 eV from measured ones on average; formation energies were 0.5 eV off for Schottky and Frenkel pairs, nearly all in halides, and a like calculation of neutral oxygen vacancies was 0.8 eV off."}, "notes": ["Charges from +2 to −2 were calculated, in a supercell of 48 atoms whose images lie 10.3 Å apart. There, at one mean-value k-point, away from Γ, VASP relaxed 15 defect structures with PBEsol, and then, with r²SCAN, the best at each charge that the defect held. A relaxation stops, often at its first step in the second functional, once it is predicted to gain under 4 meV more in the first or 8 meV in the second, and that gain is counted. One that runs out of steps may have up to 50 meV left. The size correction (after Kumagai and Oba) uses a static permittivity of 12.9 to 16.3 by axis, from our DFT code's perturbation theory with r²SCAN. That functional gives this crystal a direct gap of only 0.24 eV, so the permittivity is a rough one, from a coarse k-mesh that avoids the points of high symmetry.", "Only the nearest neighbours are listed, so longer bonds may be left out.", "The remaining notes are on the crystal's structure and ground state.", "r²SCAN puts Cu's and Ag's filled d levels too high, so such a compound's gap is typically 0.6 to 1.1 eV too narrow, and can close."], "structure": {"cell": {"a": 7.894, "b": 7.877, "c": 6.596, "beta": 126.21}, "sites": [["Cu", "4b", 0, 0.2351, 0], ["Hg", "2a", 0.4911, 0, 0.4839], ["Ge", "2a", 0.9815, 0, 0.4806], ["Se", "2a", 0.3548, 0, 0.7649], ["S", "2a", 0.8938, 0, 0.7505], ["S", "4b", 0.3546, 0.2751, 0.2156]], "relaxed_in": "r²SCAN", "starting_structure": "a calculated one from the Open Quantum Materials Database"}, "values": {"host_band_gap_eV": 0.94, "stable_charges": null, "transition_levels": [{"charges": "0/-2", "above_valence_band_eV": null, "below_conduction_band_eV": null}], "formation_energy_with_fermi_level_at_valence_band_top_eV": {"0": null, "-2": 2.79}, "formation_energy_with_fermi_level_in_mid_gap_eV": null, "growth_for_these_energies": {"favours_the_defect": "most", "chemical_potentials_from_elements_at_0_K_eV": {"Se": -0.52}, "in_equilibrium_with": ["the phases into which the crystal would decompose, in its place", "elemental Hg", "solid HgSe from the Materials Project"]}, "opposite_growth": {"chemical_potentials_from_elements_at_0_K_eV": {"Se": -0.51}, "in_equilibrium_with": ["the phases into which the crystal would decompose, in its place", "elemental Ge", "solid HgSe from the Materials Project", "solid Hg₂GeSe₄ from the Materials Project"], "adds_to_formation_energy_eV": 0.01}}, "ground_state": {"method": "r²SCAN", "program": "our DFT code", "energy_above_hull_meV_per_atom": 24, "magnetic_order": "none"}, "notes_on_the_results": {"notes": ["Aligned by the mean electrostatic potential, HSE06's valence-band top lies 0.58 eV below r²SCAN's, and its conduction-band bottom 0.12 eV above r²SCAN's, whose gap is 0.24 eV with the supercell's settings. These values leave out spin–orbit coupling, which hardly changes the ground state's gap. Unless it is said below, a deep level stays put while those edges move, so its depth changes by that edge's shift.", "At a charge of 0, one Hg atom nearby moves 1.1 Å towards the site, and then has 1 Ge at 2.68 Å and 3 S at 2.78 to 3.17 Å. At a charge of −2, one Hg atom nearby moves 1.9 Å towards the site, and then has 2 Cu at 2.72 to 2.78 Å, 1 Ge at 2.90 Å and 1 S at 3.19 Å.", "These energies put the crystal 24 meV per atom above its competing phases of other formulas, which is within the functional's error, so it is taken as level with them, which narrows the chemical potentials' range or fixes them.", "This method gives each carrier all of its band edge's move from r²SCAN to HSE06, or none of it, though a carrier may really take a part. Carriers in a wide orbital are given all of it, which raises the calculated state by 0.6 eV at a charge of −1, and may be too much. So the energy at a charge of −1 turns on that, and isn't settled. That leaves the list of stable charges and the level (0/−2) unsettled.", "Separate calculations, on this crystal or similar ones, suggest that, at a charge of 0 or −1, the vacancy may have a lower structure than this search found, in which an atom of another element has left its own site for the empty one. So the values that this is estimated to change most aren't given, and others may be off by some tenths of an eV. The other values and notes are for the structures that were found, which may persist behind a barrier that wasn't calculated."]}, "run_times": {"this_property": ["Our DFT code, r²SCAN single point (8 atoms, 60 k-points): 10 s on 4 vCPUs (AMD EPYC).", "Our DFT code, HSE06 single point with band energies, 2 runs (8 atoms, 100 k-points): 84 s (bands at 3 k-points) and 1.8 min (bands at 5 k-points) on 16 vCPUs (AMD EPYC).", "Our DFT code, HSE06 single point (8 atoms, 100 k-points): 56 s on 16 vCPUs (AMD EPYC).", "Our DFT code, r²SCAN single point with band energies (8 atoms, 128 k-points, bands at 4 k-points): 15 s on 4 vCPUs (AMD EPYC).", "Our DFT code, r²SCAN DFPT permittivity and Born charges with their ground state (8 atoms, 60 k-points): 2.8 min on 16 vCPUs (AMD EPYC).", "Our DFT code, r²SCAN DFPT Γ-point phonons with their ground state (8 atoms, 60 k-points): 13 min on 16 vCPUs (AMD EPYC).", "pydefect, finite-size charge corrections, 16 runs: 2 to 3 s each on 4 vCPUs (AMD EPYC), summing to 33 s.", "Its runs, timed or not, include those on the perfect crystal, and any on an element, but not those behind its hull of competing phases."]}}